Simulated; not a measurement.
{"what": "The least recoil energy that knocks CuF off a surface, as in sputtering and in the ion step of plasma atomic layer etching", "surface": "bare Cu(111), then modified (added F: 3 in the cell, or 4.6 per nm²)", "kick": "It's given to the group CuF, led by its Cu, with ligands that it shared with its neighbours, along the outward normal. All its atoms get the same velocity, whereas a real collision usually hits one. Of a recoil of the Cu alone, only 77% would be the motion of the group as a whole, so its threshold could be quite different.", "series": "Other records change the material, its ending, the modifier, its coverage, the kicked atoms or the angle.", "method": "Born–Oppenheimer molecular dynamics in plane-wave PAW DFT, with r²SCAN in VASP, a cutoff of 400 eV and no dipole correction. It has a shifted 2×2 mesh, Gaussian smearing of 0.2 eV, whose free energy it follows, and the PAW files Cu and F.", "search": "The kicked atoms are given one common velocity, and the rest start still, at 0 K. Velocity Verlet moves them on VASP's forces, with no thermostat and a time step that keeps each move under about 0.1 Å. As bonds stretch, the electrons are solved again from spin-polarised starts, and a lower state is taken. A trial near the threshold then goes back to about where that state became the lower. The energy that it still gains is added to the outward motion of the kicked atoms and their ligands. A trial ends once the leading atom has turned back, or has come clear, with whatever it carries, by 2.5 Å more than the covalent radii's sum and at least 4 Å, or by 0.8 Å less once it's over the whole slab and pulled by under 0.2 eV/Å. One that does neither in 1.6 ps or 700 steps, or that nears the slab's next image, counts as not leaving. One that is clear counts as leaving if it has energy to spare. That is its kinetic energy along the normal, less the binding that remains and the numerical drift of the total energy, of which a hot molecule, or one with atoms that weren't kicked, is charged only its rise's share. The binding comes from the slab and the fragment calculated apart, each neutral and as it stands. Kicks are tried until one that takes it off and one that doesn't lie within 6%. That assumes that a stronger kick never does less, which can fail where the atom runs into others or can take them with it. Where that seemed likely, a weaker kick was tried too.", "limits": "This is one site and one direction, and counts only the first flight. What leaves is taken to be neutral, and the electrons stay in their lowest state that was found. Their total spin is free to change, which a real flight may be too quick for, and would then cost more. There are no vibrations, which would spread the threshold, and no spin–orbit coupling, which would lower it for a heavy open-shell atom. It isn't the ion energy at which sputtering begins, since an ion passes on only part of its energy, and that has to be turned outwards.", "check_against_measurements": "Three thresholds in r²SCAN were checked against electron-beam damage. A threshold's largest part is the energy to free an atom, which was checked by 24 elements' cohesive energies, without zero-point or spin–orbit terms. In r²SCAN those are a mean of 0.36 eV (6%) off, and the differences between elements 0.51 eV (25%), of which 94% have the right sign. The three thresholds meet the marks that were set beforehand, but those differences miss theirs, of 20%, so a comparison between elemental solids is rough. Cu's own cohesive energy is 3.86 eV, 10.7% over the measured one (Kittel, 2005). Its bonds to other elements weren't checked.", "slab": "Cu₆₀F₃, over 66 Å². The slab was cut from the bulk crystal, with 5 atomic layers. The lowest 2 are held at the bulk's places. The modified layer is the lowest, in r²SCAN+rVV10 in our DFT code, of those that learned potentials proposed after 8,307 trial structures. A plasma leaves a layer that is less ordered, and often thicker. Its lattice is r²SCAN+rVV10's, from our DFT code. Its free atoms were relaxed in r²SCAN in VASP, to a largest force of 0.04 eV/Å.", "threshold_in_r²SCAN": {"eV": 5.11, "between_eV": [5.106, 5.387], "found": "where the spare energy vanishes, by interpolation", "the_Cu_leaves_just_above_it_as": "CuF", "ratio_to_the_frozen_removal_energy": 0.98}, "the_kicked_atoms": {"about": "In r²SCAN, before the kick. Bonds are judged by distance, up to 1.25 times the covalent radii's sum, but none is counted between a compound's cations, and only one for an H on a non-metal. Bader's charges scatter by about 0.1 e between like atoms.", "kicked_mass_Da": 82.5, "depth_of_the_Cu_under_the_highest_atom_Å": 1.45, "bonds_to_the_rest_Å": {"Cu–Cu": [2.45, 2.46, 2.48, 2.51, 2.52, 2.55, 2.55, 2.58, 2.61], "F–Cu": [2.05, 2.05]}, "bonds_within_the_group_Å": {"Cu–F": [2.09]}, "Bader_charges_e": {"the_kicked_Cu": 0.19, "the_whole_group": -0.52, "mean_of_the_atoms_that_hold_it": {"Cu": 0.1}}}, "frozen_removal_energy": {"about": "The energy to take the kicked atoms far away with every atom frozen, theirs and the slab's, as single points on the r²SCAN structure. The slab and the free atoms are each neutral, and each the lowest that a few starting spins led to. The other methods start from r²SCAN's electronic states, and only rVV10 has long-range dispersion. Nothing relaxes, so it's more than a desorption energy.", "eV": {"r²SCAN": 5.21, "r²SCAN+rVV10": 5.56, "PBEsol": 5.3, "RPBE": 3.55}, "the_methods": "agree that it costs energy", "spread_eV": 2.01, "spread_%_of_r²SCAN's": 38.7, "moments_in_r²SCAN_μB": {"free CuF": 0, "the slab that is left": 0.0}}, "trials_in_r²SCAN": [{"kick_eV": 5.106, "outcome": "CuF comes clear, but would fall back", "after_fs": 173, "steps_calculated": 57, "highest_rise_of_the_group's_centre_Å": 3.53, "binding_that_remains_eV": 0.25, "spare_eV": -0.01, "drift_of_the_total_energy_%_of_the_kick": 6.4}, {"kick_eV": 5.387, "outcome": "CuF leaves", "after_fs": 158, "steps_calculated": 53, "highest_rise_of_the_group's_centre_Å": 3.56, "binding_that_remains_eV": 0.23, "spare_eV": 0.29, "drift_of_the_total_energy_%_of_the_kick": 6.2}, {"kick_eV": 7.591, "outcome": "CuF leaves", "after_fs": 108, "steps_calculated": 43, "highest_rise_of_the_group's_centre_Å": 3.57, "binding_that_remains_eV": 0.23, "spare_eV": 2.61, "drift_of_the_total_energy_%_of_the_kick": 4.1}], "the_slowest_flight_that_left": {"about": "In r²SCAN, after the kick of 5.387 eV. The rise, the kinetic energy and the pull are along the normal, for the centre of mass of the kicked atoms with any ligands that hung on them, less any that have broken away. Their moment is that within the PAW spheres, which hold only part of it.", "columns": ["fs", "rise_Å", "kinetic_energy_eV", "the_cell's_potential_energy_eV", "pull_back_eV_per_Å", "moment_μB"], "rows": [[15.4, 0.53, 4.75, 0.64, 1.79, 0.0], [30.9, 1.02, 3.87, 1.24, 1.68, 0.0], [50.48, 1.58, 2.97, 2.28, 1.68, 0.0], [70.04, 2.06, 2.17, 3.13, 1.71, 0.0], [92.92, 2.52, 1.49, 3.76, 1.05, 0.0], [122.34, 3.03, 1.09, 4.29, 0.6, 0.0], [155.03, 3.52, 0.87, 4.46, 0.31, 0.0]], "hardest_pull_eV_per_Å": 1.83, "at_a_rise_of_Å": 0.78, "as_CuF_comes_clear": {"angle_from_the_normal_deg": 6, "kinetic_energy_of_its_sideways_motion_eV": 0.01, "kinetic_energy_of_its_rotation_and_vibration_eV": 0.06, "kinetic_energy_of_the_slab_eV": 0.22, "largest_move_of_an_atom_of_the_slab_Å": 0.24}}, "tests_of_the_method": {"The frozen removal energy in r²SCAN on a shifted 4×4 mesh": {"eV": 5.22, "difference_eV": 0.02, "difference_%": 0.3}}, "structure": {"about": "In Å, with atoms counted from 0.", "cell": [[8.721, 0.0, 0.0], [-4.36, 7.553, 0.0], [0.0, 0.0, 23.6]], "symbols": ["Cu", "Cu", "Cu", "Cu", "Cu", "Cu", "Cu", "Cu", "Cu", "Cu", "Cu", "Cu", "Cu", "Cu", "Cu", "Cu", "Cu", "Cu", "Cu", "Cu", "Cu", "Cu", "Cu", "Cu", "Cu", "Cu", "Cu", "Cu", "Cu", "Cu", "Cu", "Cu", "Cu", "Cu", "Cu", "Cu", "Cu", "Cu", "Cu", "Cu", "Cu", "Cu", "Cu", "Cu", "Cu", "Cu", "Cu", "Cu", "Cu", "Cu", "Cu", "Cu", "Cu", "Cu", "Cu", "Cu", "Cu", "Cu", "Cu", "Cu", "F", "F", "F"], "positions": [[-1.454, 2.518, 2.0], [-1.454, 5.035, 2.0], [-3.634, 6.294, 2.0], [0.727, 1.259, 2.0], [0.727, 3.776, 2.0], [2.907, 0.0, 2.0], [2.907, 2.518, 2.0], [2.907, 5.035, 2.0], [0.727, 6.294, 2.0], [5.087, 1.259, 2.0], [5.087, 3.776, 2.0], [7.267, 0.0, 2.0], [-0.727, 1.259, 4.056], [-0.727, 3.776, 4.056], [-2.907, 5.035, 4.056], [1.454, 0.0, 4.056], [1.454, 2.518, 4.056], [-0.727, 6.294, 4.056], [3.634, 1.259, 4.056], [3.634, 3.776, 4.056], [1.454, 5.035, 4.056], [5.814, 0.0, 4.056], [5.814, 2.518, 4.056], [3.634, 6.294, 4.056], [-0.003, -0.004, 6.15], [-0.002, 2.51, 6.177], [-2.174, 3.774, 6.155], [-2.177, 6.291, 6.178], [2.173, 1.253, 6.147], [-0.001, 5.036, 6.169], [4.356, 0.0, 6.167], [4.358, 2.518, 6.181], [2.176, 3.766, 6.133], [2.175, 6.3, 6.169], [6.538, 1.259, 6.171], [4.368, 5.031, 6.142], [-3.628, 6.291, 8.241], [0.724, 1.244, 8.265], [-1.459, 2.513, 8.261], [-1.451, 5.026, 8.264], [2.908, 0.002, 8.262], [0.722, 3.763, 8.238], [0.715, 6.299, 8.256], [5.085, 1.255, 8.251], [2.888, 2.497, 8.254], [2.907, 5.024, 8.168], [7.266, 0.008, 8.257], [5.1, 3.775, 8.255], [-2.954, 4.972, 10.319], [1.44, -0.001, 10.311], [-0.751, 1.178, 10.313], [-0.733, 3.777, 10.309], [-0.676, 6.248, 10.316], [1.49, 2.518, 10.325], [1.472, 5.022, 10.229], [5.837, -0.064, 10.327], [3.617, 1.259, 10.314], [3.612, 3.783, 10.229], [3.616, 6.256, 10.232], [5.81, 2.522, 10.315], [-2.153, 6.288, 11.737], [-0.036, 2.482, 11.742], [5.073, 1.248, 11.766]], "held_atoms": [0, 1, 2, 3, 4, 5, 6, 7, 8, 9, 10, 11, 12, 13, 14, 15, 16, 17, 18, 19, 20, 21, 22, 23], "kicked_atoms": [48, 60], "direction_of_the_kick": [0, 0, 1], "moves_of_over_0.2_Å_by_the_end_of_the_trial_at_5.387_eV": {"Cu 48": [-0.16, 0.01, 3.81], "F 60": [0.03, -0.05, 2.73], "F 62": [0.21, 0.1, 0.04]}}, "run_times": ["r²SCAN relaxation in VASP (63 atoms): 1,970 s on 32 vCPUs (AMD EPYC).", "single point in VASP (r²SCAN), 7 runs (61 to 63 atoms): 183 to 2,131 s each on 32 vCPUs (AMD EPYC, Intel Xeon).", "single points of a free atom or molecule in VASP, in several spin states (r²SCAN), 4 runs (2 atoms): 86 to 266 s each on 16 vCPUs (AMD EPYC).", "a leg of a r²SCAN trajectory in VASP, 5 runs (63 atoms): 1,833 to 5,222 s each on 32 vCPUs (AMD EPYC).", "single points in VASP (r²SCAN, r²SCAN+rVV10, PBEsol, RPBE), 2 runs (61 to 63 atoms): 452 to 1,378 s each on 32 vCPUs (Intel Xeon).", "single points of a free atom or molecule in VASP, in several spin states (r²SCAN, r²SCAN+rVV10, PBEsol, RPBE) (2 atoms): 288 s on 16 vCPUs (AMD EPYC).", "r²SCAN single point in VASP, with Bader's charges by critic2 (63 atoms): 342 s on 32 vCPUs (AMD EPYC)."]}